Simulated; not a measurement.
{"material": "La₃Sn₇ on BAs(001)", "family": "metallic compounds on III–V and II–VI semiconductors", "design": {"semiconductor": "BAs", "face": "(001)", "contact": "La3Sn7"}, "name": "La₃Sn₇ on BAs(001)", "semiconductor": "BAs", "semiconductor_face": "(001)", "contact": "La3Sn7", "contact_structure": "relaxed from COD 1563210", "contact_space_group": "Cmmm", "spin": "none, so any magnetic order is left out", "terminating_element": null, "segregated_element": null, "method": "Periodic cells of alternating semiconductor and contact, each with two interfaces and its own orientation of the contact, which takes the strain. The learned potential PET-MAD chose each cell's endings and arrangement. Our DFT code then relaxed all but the semiconductor's middle in r²SCAN (PAW, 480 eV). A barrier joins r²SCAN's Fermi level to the bulk's HSE06 band edges through the electrostatic potential in that middle, with spin–orbit coupling in the valence edge. It and the interface energy are means of the cell's two interfaces. The interface energy is against the bulk semiconductor and the strained contact, whose strain energy is the learned potential's, at the chemical potentials given, which are in the middle of any range that is left free, and against the pure element for any added atoms. That with no reservoir has each cell at the potentials that favour it least, of those that the two crystals allow. A relaxation has settled once its forces are under 0.12 eV/Å and the next step promises under 0.03 eV, or once they are under 0.35 eV/Å and two steps have gained under 0.03 eV.", "check_against_measurements": {"summary": "This method failed its comparison with measurements on such contacts. Against 47 published barriers of cleanly laid contacts on III–V crystals, nearly all pure metals and two on an antimony-covered face, it was 0.30 eV off (root mean square), and 0.19 eV too low on average. The difference between two contacts on one crystal was 0.22 eV off, which is worse than the 0.17 eV of predicting none, though the difference between two semiconductors under one metal did beat that. These compounds, the ordered alloys and interface energies are unchecked. So these values are this method's, and aren't known to be a real contact's.", "properties": {}}, "notes": ["arsenic's chemical potential is against its layers as r²SCAN relaxed them, which lie much further apart than in grey arsenic", "every interface is clean and at 0 K; the search lets the outer 3 to 4 Å of each crystal mix, which for a reactive metal can take up most or all of the contact, as that may be only 11 Å thick", "the search is short and can miss the lowest arrangement, and the barriers have no image lowering or band bending", "the k-mesh is shifted to leave out the zone's centre, so states at a band's very edge aren't sampled; a negative barrier means that the Fermi level lies in the band, and its size is rough", "VASP supplied the band edges' small steps from the k-mesh to the true extrema, and the spin–orbit shift"], "caution": "Some of these results are doubtful; see the notes after them.", "electron_barrier_eV": 1.18, "hole_barrier_eV": 0.58, "hse06_band_gap_eV": 1.76, "interface_energy_J_per_m2": -0.12, "interface_energy_with_no_reservoir_J_per_m2": 0.45, "values_are": "means over the cells", "cells_without_a_result": 0, "barrier_standard_error_eV": 0.14, "barrier_standard_error_is": "from the 0.14 eV by which such a contact's cells usually scatter", "chemical_potentials_against_the_elements_eV": {"B": -0.1, "As": -0.1, "La": -1.26, "Sn": -0.54}, "cells": [{"contact_face": "(010)", "contact_strains_percent": [4.5, 2.0], "area_angstrom2": 45.8, "formula": "As36B32La10Sn18", "electron_barrier_eV": 1.18, "hole_barrier_eV": 0.58, "interface_energy_J_per_m2": -0.12, "k_mesh": [4, 4, 1], "largest_force_eV_per_angstrom": 0.064, "relaxation_settled": true, "thickest_mixed_layer_angstrom": 0.0, "contact_atoms": 28, "contact_atoms_over_3.6_angstrom_from_the_semiconductors": 24, "structure_from_the_learned_potential": {"lattice_angstrom": [[6.769, 0.0, 0.0], [0.0, 6.769, 0.0], [3.385, 3.359, 39.72]], "species": ["La", "La", "Sn", "Sn", "Sn", "Sn", "La", "La", "As", "As", "As", "As", "B", "B", "B", "B", "As", "As", "As", "As", "B", "B", "B", "B", "As", "As", "As", "As", "B", "B", "B", "B", "As", "As", "As", "As", "B", "B", "B", "B", "As", "As", "As", "As", "B", "B", "B", "B", "As", "As", "As", "As", "B", "B", "B", "B", "As", "As", "As", "As", "B", "B", "B", "B", "As", "As", "As", "As", "B", "B", "B", "B", "As", "As", "As", "As", "La", "La", "Sn", "Sn", "Sn", "Sn", "La", "La", "Sn", "Sn", "Sn", "Sn", "La", "La", "Sn", "Sn", "Sn", "Sn", "Sn", "Sn"], "cartesian_positions_angstrom": [[0.027, 1.676, -14.598], [3.378, 5.11, -14.6], [3.404, 1.684, -13.942], [0.007, 5.1, -13.932], [1.705, 3.389, -12.108], [5.087, 6.777, -12.018], [5.087, 3.395, -11.174], [1.688, 0.011, -10.889], [6.763, 1.938, -8.992], [6.769, 4.83, -8.988], [3.394, 4.799, -8.984], [3.387, 1.978, -8.98], [1.688, 1.759, -7.789], [1.695, 5.013, -7.79], [5.08, 1.751, -7.773], [5.079, 5.02, -7.774], [1.696, 0.002, -6.654], [5.075, 0.002, -6.642], [5.08, 3.386, -6.511], [1.69, 3.386, -6.51], [3.386, 3.385, -5.348], [3.382, 6.77, -5.426], [-0.0, 3.386, -5.344], [0.004, 6.77, -5.428], [3.384, 5.09, -4.189], [3.384, 1.681, -4.189], [0.002, 5.091, -4.189], [0.002, 1.68, -4.189], [5.077, 1.692, -2.992], [5.077, 5.077, -2.992], [1.692, 1.692, -2.992], [1.692, 5.077, -2.992], [5.077, 3.384, -1.795], [5.077, 6.769, -1.795], [1.692, 3.384, -1.795], [1.692, 6.769, -1.795], [0.0, 6.769, -0.598], [0.0, 3.384, -0.598], [3.384, 6.769, -0.598], [3.384, 3.384, -0.598], [0.0, 1.692, 0.598], [0.0, 5.077, 0.598], [3.384, 1.692, 0.598], [3.384, 5.077, 0.598], [1.692, 5.077, 1.795], [1.692, 1.692, 1.795], [5.077, 5.077, 1.795], [5.077, 1.692, 1.795], [1.692, 6.769, 2.992], [1.692, 3.384, 2.992], [5.077, 6.769, 2.992], [5.077, 3.384, 2.992], [3.393, 3.382, 4.186], [3.394, 6.768, 4.188], [-0.01, 3.383, 4.186], [-0.011, 6.768, 4.188], [3.4, 5.073, 5.384], [3.4, 1.692, 5.385], [-0.016, 5.074, 5.383], [-0.016, 1.693, 5.385], [1.691, 5.075, 6.535], [1.691, 1.688, 6.538], [5.076, 1.692, 6.627], [5.076, 5.073, 6.627], [1.689, 3.384, 7.698], [1.69, 6.765, 7.702], [5.075, -0.001, 7.841], [5.074, 3.383, 7.849], [0.058, 6.766, 8.966], [3.322, 6.765, 8.967], [0.064, 3.378, 8.981], [3.313, 3.385, 8.981], [3.096, 1.687, 10.173], [0.278, 1.68, 10.176], [0.265, 5.075, 10.175], [3.115, 5.081, 10.178], [5.068, 3.386, 12.082], [1.686, 6.756, 12.381], [5.074, 6.756, 13.212], [1.696, 3.369, 13.302], [6.753, 5.069, 15.129], [3.402, 1.672, 15.134], [6.742, 1.699, 15.798], [3.41, 5.046, 15.8], [1.692, 3.368, 18.087], [5.079, 6.753, 18.094], [1.698, 6.754, 18.057], [5.083, 3.367, 18.11], [6.788, 1.656, 20.458], [3.371, 5.073, 20.457], [6.764, 5.053, 20.459], [3.396, 1.686, 20.456], [1.701, 6.746, 22.857], [5.086, 3.363, 22.806], [5.076, 6.757, 22.825], [1.693, 3.371, 22.818]]}, "structure_relaxed_in_r2scan": {"lattice_angstrom": [[6.769, 0.0, 0.0], [0.0, 6.769, 0.0], [3.385, 3.373, 40.186]], "species": ["La", "La", "Sn", "Sn", "Sn", "Sn", "La", "La", "As", "As", "As", "As", "B", "B", "B", "B", "As", "As", "As", "As", "B", "B", "B", "B", "As", "As", "As", "As", "B", "B", "B", "B", "As", "As", "As", "As", "B", "B", "B", "B", "As", "As", "As", "As", "B", "B", "B", "B", "As", "As", "As", "As", "B", "B", "B", "B", "As", "As", "As", "As", "B", "B", "B", "B", "As", "As", "As", "As", "B", "B", "B", "B", "As", "As", "As", "As", "La", "La", "Sn", "Sn", "Sn", "Sn", "La", "La", "Sn", "Sn", "Sn", "Sn", "La", "La", "Sn", "Sn", "Sn", "Sn", "Sn", "Sn"], "cartesian_positions_angstrom": [[-0.001, 1.681, -14.754], [3.388, 5.09, -14.754], [3.373, 1.671, -14.048], [0.013, 5.1, -14.049], [1.693, 3.386, -12.193], [5.078, 6.77, -12.14], [5.079, 3.386, -11.407], [1.694, 0.001, -11.176], [6.76, 2.043, -9.024], [6.768, 4.728, -9.019], [3.395, 4.734, -9.024], [3.387, 2.031, -9.02], [1.689, 1.791, -7.816], [1.697, 4.977, -7.816], [5.077, 1.774, -7.801], [5.078, 4.994, -7.801], [1.691, -0.0, -6.69], [5.077, -0.0, -6.68], [5.076, 3.384, -6.513], [1.694, 3.384, -6.506], [3.386, 3.385, -5.339], [3.384, 6.77, -5.452], [-0.0, 3.383, -5.341], [-0.0, 6.768, -5.45], [3.383, 5.094, -4.194], [3.384, 1.676, -4.194], [0.0, 5.092, -4.194], [0.001, 1.675, -4.194], [5.077, 1.692, -2.992], [5.077, 5.077, -2.992], [1.692, 1.692, -2.992], [1.692, 5.077, -2.992], [5.077, 3.384, -1.795], [5.077, 6.769, -1.795], [1.692, 3.384, -1.795], [1.692, 6.769, -1.795], [0.0, 6.769, -0.598], [0.0, 3.384, -0.598], [3.384, 6.769, -0.598], [3.384, 3.384, -0.598], [0.0, 1.692, 0.598], [0.0, 5.077, 0.598], [3.384, 1.692, 0.598], [3.384, 5.077, 0.598], [1.692, 5.077, 1.795], [1.692, 1.692, 1.795], [5.077, 5.077, 1.795], [5.077, 1.692, 1.795], [1.692, 6.769, 2.992], [1.692, 3.384, 2.992], [5.077, 6.769, 2.992], [5.077, 3.384, 2.992], [3.398, 3.384, 4.192], [3.399, 6.769, 4.193], [-0.014, 3.385, 4.192], [-0.014, 6.77, 4.193], [3.406, 5.075, 5.393], [3.405, 1.693, 5.395], [-0.019, 5.076, 5.394], [-0.021, 1.694, 5.395], [1.694, 5.077, 6.535], [1.692, 1.692, 6.535], [5.076, 1.692, 6.654], [5.078, 5.078, 6.652], [1.693, 3.384, 7.701], [1.692, 6.769, 7.707], [5.077, -0.0, 7.88], [5.077, 3.386, 7.889], [0.084, 6.769, 8.995], [3.301, 6.77, 8.995], [0.1, 3.38, 9.012], [3.286, 3.388, 9.012], [3.04, 1.689, 10.214], [0.349, 1.682, 10.219], [0.348, 5.079, 10.213], [3.034, 5.087, 10.218], [5.078, 3.379, 12.346], [1.694, 6.764, 12.59], [5.079, 6.763, 13.312], [1.694, 3.38, 13.371], [6.748, 5.06, 15.224], [3.409, 1.697, 15.224], [6.757, 1.684, 15.908], [3.401, 5.072, 15.908], [1.696, 3.375, 18.226], [5.08, 6.76, 18.234], [1.695, 6.762, 18.243], [5.078, 3.376, 18.24], [6.77, 1.682, 20.668], [3.387, 5.069, 20.668], [6.771, 5.066, 20.663], [3.387, 1.684, 20.663], [1.694, 6.76, 23.088], [5.08, 3.376, 23.091], [5.079, 6.759, 23.112], [1.694, 3.375, 23.102]]}}], "notes_on_the_results": {"notes": ["in cell 1 the two interfaces together are rich in the semiconductor's anions, as the search could choose among a face's endings and add atoms; a real contact with fewer to draw on could have another barrier", "a negative interface energy may mean that the two crystals gain by reacting, or may come from where a free chemical potential was put in its range. The barrier is that of the arrangements found, and another search could give a different one", "the search could add or remove atoms at the chemical potentials given, as if from a reservoir, and the interface energy includes what that gained; had the two crystals been their only source, with pure elements left over, the same cells would give 0.45 J/m², or less if those elements reacted in turn"]}, "run_times": ["structure search with the learned potential PET-MAD (96 atoms): 646 s on 16 vCPUs (AMD EPYC).", "r²SCAN relaxation in our DFT code (96 atoms): 91 s on 16 vCPUs (AMD EPYC).", "r²SCAN single point in our DFT code (96 atoms): 226 s on 16 vCPUs (AMD EPYC)."]}